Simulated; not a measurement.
{"formula": "HgTe", "space_group": "P3_221", "property": "point defect", "of": {"defect": "Pm on Hg's site"}, "method": {"name": "HSE06 supercell at one k-point, with the atoms held where r²SCAN+rVV10 left them after a search in PBEsol, and corrected for its size, with the 4f electrons of Pm held in the core, as many as Pm³⁺ has", "program": "VASP 6.6.1, with our DFT code for the band gap and the permittivities, and pydefect 0.10.1 for the correction", "known_error": "This sort of defect wasn't checked systematically, but donors' levels deeper than 0.1 eV were 0.3 eV from measured ones on average, and anion vacancies' 0.5 eV; any level at which the 4f shell of Pm gains or loses an electron is missing, and so is any charge that needs one."}, "notes": ["Charges from +1 to −1 were calculated, in a supercell of 54 atoms whose images lie 13.0 Å apart. There, at one mean-value k-point, away from Γ, VASP relaxed nine defect structures with PBEsol, and then, with r²SCAN+rVV10, the best at each charge that the defect held. A relaxation stops, often at its first step in the second functional, once it is predicted to gain under 4 meV more in the first or 8 meV in the second, and that gain is counted. One that runs out of steps may have up to 50 meV left. The size correction (after Kumagai and Oba) uses a static permittivity of 28 to 42 by axis.", "The 4f electrons of Pm are held in the core, so any band edge, level or trapping that they would bring is left out.", "Only the nearest neighbours are listed, so longer bonds may be left out.", "A shallow level's depth isn't the hybrid's own, since the model takes its mass and permittivity from the study in r²SCAN.", "The remaining notes are on the crystal's structure and ground state.", "Without spin–orbit coupling, a narrow gap in r²SCAN+rVV10 of a compound of Sb, Te, Hg or Tl can be too wide as well as too narrow."], "structure": {"cell": {"a": 4.558, "c": 10.284}, "sites": [["Hg", "3a", 0.3374, 0, "2/3"], ["Te", "3b", 0.4695, 0, "1/6"]], "relaxed_in": "r²SCAN+rVV10", "starting_structure": "a calculated one from the Materials Project"}, "values": {"host_band_gap_eV": 0.95, "stable_charges": [1, 0], "transition_levels": [{"charges": "+1/0", "above_valence_band_eV": 0.95, "below_conduction_band_eV": 0.0, "kind": "shallow donor"}]}, "ground_state": {"method": "r²SCAN+rVV10", "program": "our DFT code", "energy_above_hull_meV_per_atom": 9, "magnetic_order": "none"}, "notes_on_the_results": {"notes": ["VASP then ran HSE06 on two of the defect's structures and on the perfect cell, with the atoms held. Those are the states that were stable in r²SCAN or might become so, and the hybrid hasn't tested any other charge. The valence-band top is the perfect cell's highest level, moved by r²SCAN's step from its k-point to the true top, and the gap of 1.0 eV is HSE06's by our DFT code. These values leave out spin–orbit coupling, which narrows the ground state's gap by 0.04 eV.", "As the Fermi level rises through the gap, the defect's charge goes from +1 to 0. (+1/0) is shallow: no deeper state of its electron was found, and a hydrogen-like model with a calculated band mass of 0.34 free-electron masses binds it by under 0.01 eV. No negative state was found to be stable in the gap (though the crossing (+1/−1) lies only 0.07 eV inside the conduction band).", "Counting from the valence-band top, the study from r²SCAN+rVV10's energies, in the same gap, has (+1/−1) at 0.89 eV.", "At a charge of +1, it has 6 Te at 3.00 to 3.55 Å, where Hg had 4 Te at 2.73 to 3.19 Å, and lies 0.7 Å off the site.", "The remaining notes are on the crystal's structure and ground state.", "The crystal lies 9 meV per atom above another structure of this formula, a measured one (COD 1537778) in space group F-43m."]}, "run_times": {"this_property": ["Our DFT code, r²SCAN single point, 2 runs (6 atoms): 9 s (75 k-points) and 18 s (243 k-points) on 4 vCPUs (Intel Xeon Platinum 8488C).", "Our DFT code, r²SCAN single point with band energies, 3 runs (6 atoms, 144 k-points): from 12 s (bands at 18 k-points) to 29 s (bands at 113 k-points) on 4 vCPUs, summing to 59 s.", "Our DFT code, HSE06 single point with band energies (6 atoms, 108 k-points, bands at 4 k-points): 56 s on 16 vCPUs (AMD EPYC).", "Our DFT code, r²SCAN DFPT Γ-point phonons, permittivity and Born charges with their ground state (6 atoms, 144 k-points, 576-point k-mesh for the density and further k-points of its own for the field's response): 76 s on 16 vCPUs (AMD EPYC).", "pydefect, finite-size charge corrections, 10 runs: 2 to 3 s each on 4 vCPUs (AMD EPYC), summing to 24 s.", "Its runs, timed or not, include those on the perfect crystal, and the semilocal search for the defect's structures."]}}